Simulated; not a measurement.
{"formula": "NiAu6Zn", "space_group": "P4/mmm", "property": "magnetic ground state among collinear orders", "method": {"name": "r²SCAN", "program": "dft", "known_error": "On metals of V to Ni other than oxides and halides in our tests, it told rightly whether a magnet has a net moment or is an antiferromagnet in 82 of 96, made strong magnets' net moments 14% too large on average, and gave moments to 13 of 22 that have no magnetic order. Its competing phases and elements may have used any of our builds. Put on one zero, their energies agreed within 0.13 meV per atom in nine of ten, but about one magnetic run in fifty ended in another state."}, "notes": ["The moments are spins alone, and a site's is that within a sphere whose radius is about 0.4 of its atom's shortest bond.", "Moments that are too large can reverse the polarisation's sign, as they do in iron.", "In our tests r²SCAN made most magnetic metals' net moments too large, a few by over half. A weak moment can be several times too large, and even a large one may not be real."], "caution": "Some of these results are doubtful; see the notes after them.", "structure": {"cell": {"a": 5.696, "c": 3.999}, "sites": [["Ni", "1a", 0, 0, 0], ["Au", "2f", 0, 0.5, 0], ["Au", "4k", 0.2478, 0.2478, 0.5], ["Zn", "1c", 0.5, 0.5, 0]], "relaxed_in": "r²SCAN", "starting_structure": "a calculated one from the Alexandria database"}, "values": {"magnetic_order": "ferromagnetic", "kind_of_order_is_decided_in_this_method": false, "net_moment_μB_per_formula_unit": 0.07, "magnetisation_T": 0.006, "site_moments_μB": {"Ni": 0.1}, "spin_polarisation_at_fermi_level_percent": -3, "list_of_orders": [{"order": "parallel spins (0.2 μB on Ni)", "energy_meV_per_magnetic_atom": -32}, {"order": "parallel spins (0.3 μB on Ni)", "energy_meV_per_magnetic_atom": -12.4}, {"order": "parallel spins (0.4 μB on Ni)", "energy_meV_per_magnetic_atom": 0}, {"order": "spins opposed in all of the Ni–Ni pairs at 4.00 Å and 3/4 at 5.70 Å (0.4 μB on Ni)", "energy_meV_per_magnetic_atom": 12.0}]}, "ground_state": {"method": "r²SCAN", "program": "dft", "energy_above_hull_meV_per_atom": 64}, "notes_on_the_results": {"notes": ["By their coarse meshes of k-points, the list's energies can be several meV off.", "The polarisation is averaged over about 0.1 eV, and is negative since it favours the minority spin.", "The magnetic order is undecided, since the lowest states are too close to rank with confidence. The values are for one of them.", "This is the lowest state found from eight collinear starts. The list's distances and energies, per Ni, are from rougher runs with fewer k-points, on the structure relaxed from parallel spins. With the full k-points, and relaxed only where that promised a gain, the best other state (spins opposed in all of the pairs at 4.00 Å and none at 5.70 Å) lies within 0.1 meV per Ni of it. The list leaves out further states, from +19.4 up.", "Its bands and formation energy have no values with spin–orbit coupling, since the further runs for that didn't find the crystal's magnetic state again.", "The sizes of their spin moments in μB with the coupling, and in brackets without it, are: Ni 0.42 (0.41), net 0.34 (0.34) per formula unit."]}}